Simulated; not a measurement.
{"defect": "Sb in place of Si", "place": "1.3 Å into the amorphous SiO₂ from interface 2, Si₃N₄ under SiO₂", "stack": "SiO₂ on Si₃N₄", "series": ["an impurity on one Si site of amorphous SiO₂ (at atom Si153) in a stack of SiO₂ on Si₃N₄, by its element"], "model": "The clean cell has 264 atoms and is 11.3 × 11.3 Å in the plane. It repeats 14 Å of amorphous Si₃N₄ and 12 Å of amorphous SiO₂, with no vacuum. The two glasses are one small, fully bonded network, of about 2.8 g/cm³ in the nitride and 2.3 in the oxide. 7% of the nitride's atoms are H, which its band edges and permittivity leave out. The cell is one of 48 networks that were annealed by switching bonds under a model of springs, with 11 H atoms on chosen sorts of site. The learned potential PET-MAD relaxed the lowest, and r²SCAN chose among eight for a low energy, a clean gap and a usual density. The cell was aged until 47 anneals and pushes with PET-MAD proposed nothing that r²SCAN put 0.01 eV lower. r²SCAN then relaxed its atoms and its period. A real interface has many local structures, and this is only one.", "method": "Plane-wave PAW DFT in our DFT code, with waves that fade out about a cutoff of 510 eV and end at 561, the one k-point (¼, ¼, ¼) and 0.01 eV of Gaussian smearing. The meta-GGA r²SCAN and the screened hybrid HSE06 each relaxed all the atoms, at a fixed lattice. The learned potential PET-MAD, which knows no charge, relaxed 48 starts near this site and proposed 16 forms. Rough neutral single points, and then the relaxed states' orbitals, suggested which charges could be stable with the Fermi level between about -1.6 and 5.1 eV on HSE06's scale below. No charge past ±4 was tried, nor past ±2 in a cell that differs from the clean one only by an O atom or an added H. r²SCAN relaxed the likeliest forms, and some that were built by rule, with the charge +1, 0 or −1. In each charge that it held, it also relaxed any new form among the lowest two that another learned potential found from those forms and 32 or more distortions. That search had two rounds, whose starts and forms are counted together, repeats included. The second had more and other distortions, and handed up to twice as many forms to r²SCAN. HSE06 relaxed the lowest of them and further starts, with the charge +1, 0 or −1. Each charge's lowest state was then solved again, in every functional, with a free spin and a search for lower electronic states. A charge counts only if it stays at the defect. Its periodic images are removed by this study's own solution of Komsa and Pasquarello's model, with a Gaussian charge and a fitted dipole between layers of calculated permittivity, lined up at the far atoms. As a check, HSE06 relaxed each state again in a cell of twice the area, without that search. A layer's band edges are calculated apart, in the same functional on a k-mesh, and lined up by the potential at its inner atoms. They are the bulk material's, and lack a thin layer's confinement, though a monolayer's are those of the lone sheet. A crystal's have r²SCAN's shift from spin–orbit coupling, which nothing else has, and a glass's lie in the tails of its bands. No energy has vibrations or temperature.", "known_errors": "Against 10 measured levels of dangling bonds at Si and SiC under SiO₂, HSE06 was 0.58 eV off on average (28% of the gap). That failed our check, as it did no better between like cases than predicting no change. On Si its +1/0 levels were on average 0.31 eV too low (28%), and its 0/−1 levels 0.13 eV too high (12%). On SiC those of a C adatom over a second-layer C, which may not be the measured centre, were 2.01 eV too high (62%). Against 46 measured levels of main-group defects in bulk crystals, placed in the middle of such stacks' channels, HSE06 gave a value for 43, and was 0.13 eV off on average (7% of the gap). That missed our marks, but beat predicting no change between like cases. Against 24 measured levels of transition metals placed likewise, HSE06 was 0.18 eV off on average (13% of the gap). That passed our check. Against 9 measured levels in insulators, which are less surely assigned, HSE06 gave a value for 7, and was 0.54 eV off on average (8% of the insulator's calculated gap), mostly too low. That missed our marks, but beat predicting no change between like cases. Against 36 measured valence offsets at insulators, HSE06 was 0.73 eV off on average (36% of their size), mostly too low. That missed our marks, but beat predicting no change between like cases. HSE06's isotropic hyperfine couplings were a median of 22% from 9 measured ones. That missed our marks, but beat predicting no change between like cases. This stack's HSE06 barrier for holes from amorphous Si₃N₄ into amorphous SiO₂, as a mean over its interfaces, is 0.28 eV (11%) under one laboratory's measurement. At the nitride's K centre (a dangling bond on Si with three N behind it), HSE06 had the neutral's spin on that Si, as measured, at 6 of 6 sites, and the measured negative U at 2 of 6 sites (with no value at 1). The mean of its two levels was 1.22 eV too low (27% of the gap). This is no independent check. A 4×4 k-mesh moved r²SCAN's formation energies of seven defects by up to 0.03 eV (about 1%) in a stack on Si that is 12 Å wide, and a Si vacancy's by 0.18 eV (about 5%) in one of 11 Å. The search for forms had one round unless the method says two, and it can miss a lower one, above all in a glass. After one round, a harder search put some charge over 0.1 eV lower in r²SCAN in 18 of 70 random defects, by 0.55 eV on average (19% of those formation energies) and up to 1.3. After two, a third round did so in 8 of 50 others, by 0.47 eV on average (23% of those formation energies) and up to 1.0. A state with fewer than two unpaired electrons had our DFT code's light search for lower electronic states, and its standard one lowered none of 180 such states. In 139 defects, VASP's r²SCAN levels on the same structures differed by 0.02 eV on average (0.8% of the first layer's HSE06 gap).", "notes": ["The defect may have further levels in its own layer's wider gap, since a charge whose orbital lies in the bands of amorphous Si₃N₄ can't be kept on it here."], "conventions": "Edges, levels and orbitals count from each functional's own valence edge of amorphous Si₃N₄, where that layer comes nearest to the defect. A formation energy has the Fermi level there, and exchanges atoms with rhombohedral Sb and Si. A solid element has its r²SCAN structure, a dense k-mesh, and no spin unless it's Cr, Mn, Fe, Co or Ni. Atoms keep their numbers in the clean stack. The near atoms' places count from the defect's centre, with z across the layers. Each is at its periodic image nearest that, so a bond may cross the cell's edge. An IAO charge is an atom's charge in our DFT code's intrinsic atomic orbitals. A distortion includes any shift of whole layers against each other, which so small a cell can exaggerate.", "the_site_in_the_clean_stack_in_HSE06": {"atoms": [{"atom": "Si153", "bonds_angstrom": ["O 1.621", "O 1.631", "O 1.643", "N 1.709"], "bond_angles_degrees": [95.8, 98.7, 106.1, 113.4, 114.9, 128.6], "iao_charge": 1.75}]}, "band_edges_eV": {"HSE06": {"amorphous Si₃N₄": {"valence": 0.0, "conduction": 4.44}, "amorphous SiO₂": {"valence": -2.34, "conduction": 5.14}}, "HISS": {"amorphous Si₃N₄": {"valence": 0.0, "conduction": 5.27}, "amorphous SiO₂": {"valence": -2.55, "conduction": 5.99}}, "TASK": {"amorphous Si₃N₄": {"valence": 0.0, "conduction": 4.51}, "amorphous SiO₂": {"valence": -2.29, "conduction": 6.21}}, "r²SCAN": {"amorphous Si₃N₄": {"valence": 0.0, "conduction": 3.55}, "amorphous SiO₂": {"valence": -2.11, "conduction": 4.25}}}, "lowest held charges as the Fermi level rises through the gap of amorphous Si₃N₄": {"HSE06": ["+1", "0", "−1"], "HISS": ["+1", "0", "−1"], "TASK": ["0", "−1"], "r²SCAN": ["0", "−1"]}, "charge_transition_levels": [{"charges": "+1/0", "eV": {"HSE06": 0.29, "HISS": 0.74, "TASK": -0.37, "r²SCAN": -0.42}, "against amorphous Si₃N₄": {"in the gap": ["HSE06", "HISS"], "under the valence edge": ["TASK", "r²SCAN"]}, "in_HSE06": {"both_charges_can_be_the_lowest": true, "mass_weighted_distortion_angstrom_root_u": 4.7, "from the edges of amorphous Si₃N₄, eV": {"over_valence": 0.29, "under_conduction": 4.15}, "from the edges of amorphous SiO₂, eV": {"over_valence": 2.63, "under_conduction": 4.84}, "at the fixed atoms of charge +1": {"vertical_level_eV": 2.11, "relaxation_energy_eV": 1.82}, "eV in a cell of twice the area": 0.27}}, {"charges": "0/−1", "eV": {"HSE06": 1.06, "HISS": 1.51, "TASK": 0.52, "r²SCAN": 0.46}, "against amorphous Si₃N₄": {"in the gap": ["HSE06", "HISS", "TASK", "r²SCAN"]}, "in_HSE06": {"both_charges_can_be_the_lowest": true, "mass_weighted_distortion_angstrom_root_u": 3.3, "from the edges of amorphous Si₃N₄, eV": {"over_valence": 1.06, "under_conduction": 3.39}, "from the edges of amorphous SiO₂, eV": {"over_valence": 3.39, "under_conduction": 4.08}, "at the fixed atoms of charge 0": {"vertical_level_eV": 2.39, "relaxation_energy_eV": 1.33}, "at the fixed atoms of charge −1": {"vertical_level_eV": 0.06, "relaxation_energy_eV": 0.99}, "eV in a cell of twice the area": 1.04}}], "U = E(q+1) + E(q−1) − 2E(q), in eV, by q": {"0": {"HSE06": 0.77, "HISS": 0.77, "TASK": 0.89, "r²SCAN": 0.89}}, "charge_states": [{"charge": "+1", "formation_energy_eV": {"HSE06": 5.13, "HISS": 4.98, "r²SCAN": 5.61}, "in_HSE06": {"net_spin_moment_mu_B": 0, "atoms": [{"atom": "Sb265", "bonds_angstrom": {"O192": 1.865, "O231": 1.874, "O238": 1.878, "N20": 1.938}, "bond_angles_degrees": [91.6, 91.6, 106.8, 107.6, 108.1, 148.0], "iao_charge": 2.28}], "new_bonds_angstrom": {"N20–Sb265": 1.94, "O192–Sb265": 1.86, "O231–Sb265": 1.87, "O238–Sb265": 1.88}, "largest_move_of_a_host_atom_angstrom": {"within 5 Å": 0.37, "beyond": 0.29}, "localised_orbitals": [{"eV": 1.41, "spin": "both", "filling": 0.0, "share_on_the_near_atoms": 0.93, "largest_shares": {"Sb265": 0.39, "O231": 0.17, "O238": 0.15, "N20": 0.06}}], "included_correction_for_periodic_images_eV": 0.17, "near_atoms_angstrom": {"Sb265": [0.18, -0.07, 0.17], "O231": [-1.21, -1.18, -0.41], "O238": [1.46, 1.23, -0.27], "N20": [-0.52, 1.03, 1.61], "O192": [1.09, -1.5, 0.92], "O204": [1.41, -0.94, -2.0], "O228": [-1.07, 2.55, -0.36], "Si179": [-1.3, 2.48, 1.25], "Si180": [2.42, 1.69, 1.02], "Si137": [-1.12, -2.89, -0.52], "Si112": [1.14, -1.73, 2.53], "O261": [2.61, 0.39, 1.97], "Si177": [-0.81, 0.62, 3.23], "O240": [-1.11, 0.86, -3.15], "O223": [0.2, -3.19, -1.36], "Si160": [0.68, -2.32, -2.62], "N41": [0.36, -0.58, 3.52]}}, "change of HSE06's formation energy in a cell of twice the area, eV": 0.01}, {"charge": "0", "formation_energy_eV": {"HSE06": 5.42, "HISS": 5.72, "r²SCAN": 5.19}, "in_HSE06": {"net_spin_moment_mu_B": 1, "atoms": [{"atom": "Sb265", "bonds_angstrom": {"O192": 1.918, "O238": 1.977, "O231": 1.986, "N20": 1.993}, "bond_angles_degrees": [84.9, 86.2, 93.1, 99.0, 99.6, 174.2], "iao_charge": 1.83}], "new_bonds_angstrom": {"N20–Sb265": 1.99, "O192–Sb265": 1.92, "O231–Sb265": 1.99, "O238–Sb265": 1.98}, "largest_move_of_a_host_atom_angstrom": {"within 5 Å": 0.83, "beyond": 0.16}, "hirshfeld_spins": {"Sb265": 0.45, "O231": 0.2, "O238": 0.13}, "hyperfine_couplings_MHz": [{"atom": "Sb265", "isotope": "Sb-121", "isotropic": 9011.0, "principal_values": [8754.9, 8825.5, 9452.4]}, {"atom": "O231", "isotope": "O-17", "isotropic": -82.7, "principal_values": [-157.1, -45.7, -45.2]}, {"atom": "O238", "isotope": "O-17", "isotropic": -98.4, "principal_values": [-145.1, -75.3, -74.7]}, {"atom": "O204", "isotope": "O-17", "isotropic": -27.8, "principal_values": [-39.2, -22.2, -22.1]}], "localised_orbitals": [{"eV": -0.42, "spin": "up", "filling": 1.0, "share_on_the_near_atoms": 0.58, "largest_shares": {"Sb265": 0.23, "O231": 0.1, "N9": 0.09, "O238": 0.08}}, {"eV": 1.66, "spin": "down", "filling": 0.0, "share_on_the_near_atoms": 0.93, "largest_shares": {"Sb265": 0.41, "O231": 0.19, "O238": 0.13}}], "included_correction_for_periodic_images_eV": 0.0, "near_atoms_angstrom": {"Sb265": [0.0, 0.0, 0.0], "O192": [1.15, -1.28, 0.85], "O238": [1.46, 1.31, -0.24], "O231": [-1.37, -1.43, 0.1], "N20": [-0.52, 1.07, 1.6], "O204": [1.53, -1.03, -2.08], "O228": [-1.13, 2.65, -0.34], "Si179": [-1.3, 2.51, 1.27], "Si180": [2.39, 1.71, 1.02], "Si112": [1.12, -1.65, 2.41], "Si137": [-1.21, -2.97, -0.43], "Si177": [-0.81, 0.64, 3.19], "O223": [0.16, -3.13, -1.26], "O261": [2.66, 0.49, 2.05], "O240": [-1.12, 0.86, -3.2], "Si160": [0.68, -2.36, -2.55], "N41": [0.37, -0.57, 3.51]}}, "change of HSE06's formation energy in a cell of twice the area, eV": -0.01, "higher_forms_without_the_electronic_search": {"r²SCAN": [{"eV_higher": 0.85, "net_spin_moment_mu_B": 1, "new_bonds_angstrom": {"N20–Sb265": 2.04, "O192–Sb265": 2.07, "O231–Sb265": 2.22, "O238–Sb265": 1.99}}]}}, {"charge": "−1", "formation_energy_eV": {"HSE06": 6.48, "HISS": 7.23, "r²SCAN": 5.65}, "in_HSE06": {"net_spin_moment_mu_B": 0, "atoms": [{"atom": "Sb265", "bonds_angstrom": {"O192": 1.983, "N20": 2.062, "O238": 2.072, "O231": 2.086}, "bond_angles_degrees": [78.3, 81.0, 86.0, 92.6, 93.3, 163.1], "iao_charge": 1.45}], "new_bonds_angstrom": {"N20–Sb265": 2.06, "O192–Sb265": 1.98, "O231–Sb265": 2.09, "O238–Sb265": 2.07}, "largest_move_of_a_host_atom_angstrom": {"within 5 Å": 1.12, "beyond": 0.17}, "localised_orbitals": [{"eV": 0.67, "spin": "both", "filling": 1.0, "share_on_the_near_atoms": 0.88, "largest_shares": {"Sb265": 0.34, "O231": 0.21, "O238": 0.12, "N20": 0.07}}], "included_correction_for_periodic_images_eV": 0.15, "near_atoms_angstrom": {"Sb265": [-0.11, 0.0, -0.13], "O192": [1.17, -1.17, 0.82], "N20": [-0.54, 1.08, 1.57], "O238": [1.43, 1.38, -0.22], "O231": [-1.33, -1.6, 0.42], "O204": [1.66, -1.12, -2.11], "O228": [-1.18, 2.72, -0.33], "Si112": [1.09, -1.62, 2.34], "Si180": [2.37, 1.73, 1.0], "Si179": [-1.31, 2.51, 1.27], "Si137": [-1.21, -2.99, -0.33], "Si177": [-0.81, 0.64, 3.15], "O223": [0.16, -3.13, -1.2], "O261": [2.68, 0.54, 2.07], "Si160": [0.7, -2.38, -2.49], "N41": [0.36, -0.56, 3.49], "O240": [-1.15, 0.9, -3.29]}}, "change of HSE06's formation energy in a cell of twice the area, eV": -0.03, "higher_forms_without_the_electronic_search": {"r²SCAN": [{"eV_higher": 0.77, "net_spin_moment_mu_B": 0, "new_bonds_angstrom": {"N20–Sb265": 2.15, "Si160–O231": 1.7, "O192–Sb265": 1.94, "O231–Sb265": 2.44, "O238–Sb265": 1.98}}]}}], "to_add_to_HSE06's_formation_energies_eV": {"with Si from amorphous SiO₂ that is in equilibrium with the element O": -8.58}, "agreement_of_the_functionals": {"formation_energies_of_one_sign": "3 of 3"}, "run_times": ["r²SCAN relaxation in our DFT code (264 atoms): 37 s on 16 vCPUs (AMD EPYC).", "search of the defect's forms with the learned potential PET-MAD, 2 runs (264 atoms): 237 to 337 s each on 16 vCPUs (AMD EPYC).", "r²SCAN single point with a search for lower states in our DFT code (264 atoms): 89 s on 16 vCPUs (AMD EPYC).", "r²SCAN rough single points on the proposed forms in our DFT code, 2 runs (264 atoms): 136 to 220 s each on 16 vCPUs (AMD EPYC 9755, Intel Xeon Platinum 8259CL).", "r²SCAN relaxation in our DFT code, 13 runs (264 atoms): 12 to 24 s each on one H100.", "relaxations with a learned potential, and not DFT, 6 runs (264 atoms): 4 to 8 s each on one shared H100.", "r²SCAN single point with a search for lower states in our DFT code, 3 runs (264 atoms): 11 to 15 s each on one H100.", "HSE06 relaxation in our DFT code (264 atoms): 22 s on one H200.", "HSE06 single point with a search for lower states in our DFT code (264 atoms): 29 s on one H200.", "HSE06 relaxation in our DFT code, 6 runs (264 to 528 atoms): 16 to 57 s each on one H100.", "HSE06 single point with a search for lower states in our DFT code, 6 runs (264 atoms): 30 to 62 s each on one H100.", "HISS single point with a search for lower states in our DFT code, 3 runs (264 atoms): 43 to 53 s each on one H100.", "HISS single point with a search for lower states in our DFT code (264 atoms): 62 s on one H200.", "TASK single point with a search for lower states in our DFT code, 3 runs (264 atoms): 12 to 15 s each on one H100.", "TASK single point with a search for lower states in our DFT code (264 atoms): 92 s on 16 vCPUs (AMD EPYC).", "HSE06 relaxation in our DFT code (528 atoms): 490 s on 60 vCPUs (Intel Xeon)."]}